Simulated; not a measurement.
{"formula": "MnFe2F8", "space_group": "I-42m", "property": "effective masses", "method": {"name": "r²SCAN+U without spin–orbit coupling or phonons, as the bare bands' conductivity masses, averaged over each edge's carriers at 300 K", "program": "The DFT code and BoltzTraP2 26.3.1"}, "notes": ["A carrier's mass is the harmonic mean over directions.", "The distance to the next band is the least at one k-point, among the states within 0.1 eV of the edge.", "The moments are held in their order, which a real crystal may have lost at 300 K. Another order, even of nearly the same energy, can halve or double a heavy mass.", "Values are capped at 50 mₑ. A heavier mass is only rough, and the interpolation's noise can make it far too light.", "These masses can depend strongly on the U, and with the same U two codes differed by a quarter in one of our tests. Real carriers in such a crystal may hop as small polarons, which are left out.", "The remaining notes are on the crystal's structure and ground state.", "In our tests on five chlorides and bromides, the gap in r²SCAN with a U was up to 1.5 eV too narrow. We have tested no fluoride, whose gap may be several eV too narrow.", "r²SCAN+U can choose the wrong magnetic order, or give one to a crystal that really has none."], "caution": "Some of these results are doubtful; see the notes after them.", "structure": {"cell": {"a": 4.698, "c": 11.343}, "sites": [["Mn", "2a", 0, 0, 0], ["Fe", "4e", 0, 0, 0.3206], ["F", "8i", 0.2042, 0.2042, 0.1896], ["F", "8i", 0.2171, 0.2171, 0.427]], "relaxed_in": "r²SCAN+U (U = 1.7 eV on Mn and 2.5 eV on Fe)", "starting_structure": "a calculated one from the Open Quantum Materials Database"}, "values": {"electron_mass_mₑ": "over 50", "electron_masses_by_direction_mₑ": {"in the ab plane": 47, "along c": "over 50"}, "electron_density_of_states_mass_mₑ": 41, "effective_density_of_conduction_states_at_300_K_per_cm3": 6.7e+21, "distance_to_the_next_conduction_band_of_its_spin_eV": 0.0, "hole_mass_mₑ": 30, "hole_masses_by_direction_mₑ": {"in the ab plane": 20, "along c": "over 50"}, "hole_density_of_states_mass_mₑ": 13, "effective_density_of_valence_states_at_300_K_per_cm3": 1.1e+21, "distance_to_the_next_valence_band_of_its_spin_eV": 0.35}, "ground_state": {"method": "r²SCAN+U", "program": "dft", "energy_above_hull_meV_per_atom": 31, "magnetic_order": "antiferromagnetic"}, "notes_on_the_results": {"notes": ["Electrons: 46.9 mₑ in the ab plane and 12000 along c, with a harmonic mean of 70. Their density-of-states mass, with all bands and valleys, is 41.5 mₑ. At the edge's own wavevector, the next band of its spin lies 0.02 eV higher. Among the states within 0.1 eV of the edge, that vertical distance falls to zero.", "Holes: 20.2 mₑ in the ab plane and 8100 along c, with a harmonic mean of 30.3. Their density-of-states mass, with all bands and valleys, is 12.8 mₑ. At the edge's own wavevector, the next band of its spin lies 0.51 eV lower. Among the states within 0.1 eV of the edge, that vertical distance falls to about 0.35 eV.", "The magnetic cell is twice as large as the crystal's primitive cell. That folds the bands, so the next band can be the same one, brought from another wavevector.", "The remaining notes are on the crystal's structure and ground state.", "The crystal's relaxation began in space group I-4 with 11 atoms in the primitive cell, and ended within 0.03 Å of the higher symmetry of space group I-42m."], "on_the_method": {"known_error": "We have no test on magnets or on bands as narrow as its electrons' and holes', whose masses depend strongly on the functional and the U, and whose real carriers often hop as small polarons."}}, "run_times": {"this_property": ["r²SCAN+U single point with band energies, 5 runs (22 atoms, 144 k-points, spin-polarised): from 10 s (bands at 1 k-point) to 2.0 min (bands at 320 k-points) on 16 vCPUs (AMD EPYC), summing to 4.7 min.", "BoltzTraP2, band interpolation and Boltzmann transport (22 atoms, 18 bands, 44 irreducible k-points): 7 s on 4 vCPUs (Intel Xeon).", "Together these used 76 vCPU-minutes."]}}